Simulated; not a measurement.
{"formula": "Rh2TeO6", "space_group": "P4_2/mnm", "property": "electric field gradients and quadrupole couplings", "method": {"name": "r²SCAN", "program": "dft", "known_error": "In our tests on 74 crystals, 83 quadrupole couplings of various elements lay typically 10% from the measured ones, and within 25% four times in five, though small ones can be far off."}, "notes": ["The gradients are for atoms at rest. Vzz is the tensor's principal value of largest size. A coupling is the size of eQVzz/h, for the isotope's tabulated quadrupole moment Q (Stone, IAEA, INDC(NDS)-0833, 2021). A site's number counts its element's sites in the structure's order.", "Spin–orbit coupling is left out, which can move the gradients at and beside Te. In our tests it moved some heavy elements' by next to nothing, and Bi's in Bi₂Se₃ by over half.", "The remaining notes are on the crystal's structure and ground state.", "The ground state's two gaps alone don't show whether spin–orbit coupling has inverted the bands."], "caution": "The crystal's structure or ground state is in some doubt; see the notes after the results.", "values": {"sites": {"Rh": {"Vzz_1e21_V_per_m2": 5.73, "asymmetry": 0.56}, "Te": {"Vzz_1e21_V_per_m2": 5.11, "asymmetry": 0.32}, "O1": {"Vzz_1e21_V_per_m2": -14.7, "asymmetry": 0.63, "Vzz_axis": "at right angles to c", "isotope": "17O", "quadrupole_coupling_size_MHz": 9.11, "highest_NQR_line_MHz": 2.56}, "O2": {"Vzz_1e21_V_per_m2": -16.5, "asymmetry": 0.46, "Vzz_axis": "at right angles to c", "isotope": "17O", "quadrupole_coupling_size_MHz": 10.2, "highest_NQR_line_MHz": 2.95}}}, "structure": {"cell": {"a": 4.585, "c": 9.327}, "sites": [["Rh", "4e", 0, 0, 0.3331], ["Te", "2a", 0, 0, 0], ["O", "4f", 0.3017, 0.3017, 0], ["O", "8j", 0.3094, 0.3094, 0.3373]], "relaxed_in": "r²SCAN", "starting_structure": "a calculated one from the Materials Project"}, "ground_state": {"method": "r²SCAN", "program": "dft", "energy_above_hull_meV_per_atom": 4, "magnetic_order": "none"}, "notes_on_the_results": {"notes": ["By Löwdin's projections, O1's p orbital along the axis of Vzz holds 1.91 electrons, and the two across it 1.55 each on average; O2's p orbital along the axis of Vzz holds 1.92 electrons, and the two across it 1.53 each on average. These counts move charge from anions to cations, so they compare only between sites with like neighbours, and to about 0.03 electron. In our tests such counts followed large changes of a gradient, but not always those of about 10%.", "The remaining notes are on the crystal's structure and ground state.", "In r²SCAN, a gap as narrow as this crystal's is often half the real one, or less."]}, "run_times": {"this_property": ["r²SCAN single point with electric field gradients (18 atoms, 192 k-points): 13 s on 4 vCPUs (AMD EPYC).", "r²SCAN single point (18 atoms, 192 k-points): 17 s on 4 vCPUs (AMD EPYC).", "Together these used 2.0 vCPU-minutes."]}}